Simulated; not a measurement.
{"formula": "C6H4HgN4S2", "space_group": "C2/c", "property": "orbital make-up of the electronic states", "method": {"name": "r²SCAN+rVV10, with Löwdin's projections of the states", "program": "our DFT code", "known_error": "In our tests on 61 crystals, our DFT code and VASP agreed within 0.05 eV on a centre and 1 point on a share nine times in ten, but another choice of orbitals often changes a share by 10 to 60% of itself, and typically moves a centre by 0.1 eV, or by 0.3 for an early metal's d and 0.7 for a metal's p."}, "notes": ["Our DFT code projects the states on free atoms' orbitals, made orthogonal by Löwdin's method, and our own script averages over energy, so counts and shares are approximate.", "A shell's centre is the mean energy of the middle 80% of its filled states, over all its element's atoms, and its marks are the means around their 10% and 90% points. Its count includes its share of the bonds, so a formally empty shell has one too.", "Energies are from the valence-band top, and states are counted down to −12 eV, or −17 for Hg 5d. A shell may have gaps between its marks, so its centre is a mean and needn't be a level. Weight in a distant band can pull a mark far out, and the centre too.", "The shares of the highest filled and the lowest empty state are means over any states that are degenerate with them. Those within 0.3 eV can differ, since a flatter band nearby can outweigh that state.", "The rest of the states lies in shells that aren't named, such as most elements' outer s, or in no orbital, as between the atoms. Most metals' empty p shells aren't projected on, so their neighbours' counts and shares take in part of that weight.", "These states are calculated without spin–orbit coupling, which would split Hg 5d.", "The remaining notes are on the crystal's structure and ground state.", "The gap in r²SCAN+rVV10 is typically 20 to 30% too narrow, by our tests."], "caution": "Some of these results are doubtful; see the notes after them.", "values": {"filled_shells": {"Hg 5d": {"electrons_per_atom": 9.9, "centre_eV": -5.57, "lower_mark_eV": -6.7, "upper_mark_eV": -3.6}, "C 2p": {"electrons_per_atom": 2.5, "centre_eV": -5.24, "lower_mark_eV": -9.7, "upper_mark_eV": -1.9}, "N 2p": {"electrons_per_atom": 3.6, "centre_eV": -3.92, "lower_mark_eV": -8.1, "upper_mark_eV": -0.9}, "H 1s": {"electrons_per_atom": 0.7, "centre_eV": -6.49, "lower_mark_eV": -10.4, "upper_mark_eV": -3.7}, "S 3p": {"electrons_per_atom": 4.3, "centre_eV": -2.58, "lower_mark_eV": -6.7, "upper_mark_eV": -0.4}}, "shares_within_0.3_eV_of_the_valence_band_top_percent": {"S 3p": 38, "N 2p": 33, "Hg 5d": 10, "C 2p": 7, "H 1s": 3, "the rest": 9}, "shares_within_0.3_eV_of_the_conduction_band_bottom_percent": {"N 2p": 53, "C 2p": 39, "S 3p": 1, "the rest": 7}, "shares_of_the_highest_filled_state_percent": {"S 3p": 39, "N 2p": 33, "Hg 5d": 10, "C 2p": 7, "H 1s": 3, "the rest": 9}, "shares_of_the_lowest_empty_state_percent": {"N 2p": 53, "C 2p": 39, "S 3p": 1, "the rest": 7}}, "structure": {"cell": {"a": 11.881, "b": 7.935, "c": 10.91, "beta": 118.9}, "sites": [["Hg", "4e", 0, 0.1043, 0.25], ["C", "8f", 0.0575, 0.4922, 0.8694], ["C", "8f", 0.0588, 0.317, 0.8691], ["C", "8f", 0.1588, 0.0435, 0.6078], ["N", "4e", 0, 0.4215, 0.25], ["N", "4e", 0, 0.7701, 0.25], ["N", "8f", 0.1266, 0.1354, 0.5125], ["H", "8f", 0.1039, 0.4358, 0.4658], ["H", "8f", 0.1073, 0.2469, 0.9663], ["S", "8f", 0.2101, 0.0844, 0.2429]], "relaxed_in": "r²SCAN+rVV10", "starting_structure": "a measured one from the Crystallography Open Database"}, "ground_state": {"method": "r²SCAN+rVV10", "program": "our DFT code", "energy_above_hull_meV_per_atom": 305, "magnetic_order": "none"}, "notes_on_the_results": {"notes": ["What a shell has below the lowest energy that is counted, as in the 2s bands of N, O and F, is left out, so its count can be short. That limit may run through a band here, so the marks and centres of H 1s may depend on it."]}, "run_times": {"this_property": ["Our DFT code, r²SCAN+rVV10 single point with density of states (34 atoms, 4×4×4 k-mesh, 9×9×9 k-mesh for the density of states): 66 s on 16 vCPUs (AMD EPYC)."]}}